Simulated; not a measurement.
{"formula": "BaEuAg2S2F2", "space_group": "P4mm", "property": "Bader charges", "method": {"name": "r²SCAN, with Bader's analysis of the density", "program": "our DFT code", "known_error": "In our tests on over 100 crystals, our DFT code's and VASP's mean charges of an element differed by 0.01 e in the median, and by about 0.3 e at most, in perchlorates, where our DFT code's match a calculation with all the electrons."}, "notes": ["A Bader charge is not an oxidation state: in a salt it's usually smaller, and in an alloy it also counts how the atoms share the space.", "Our own script averages the atoms' charges, and gives any maximum of the density on a bond between two like atoms of a non-metal or metalloid to those atoms.", "Electrons between the atoms, as in an electride, count as an atom's unless the density has a maximum there.", "The remaining notes are on the crystal's structure and ground state.", "r²SCAN can make the volume of a compound of divalent Eu 5% too small.", "r²SCAN can choose the wrong magnetic order in a metal."], "caution": "The crystal's structure or ground state is in some doubt; see the notes after the results.", "values": {"mean_charges_e": {"Ag": 0.29, "Ba": 1.58, "Eu": 1.66, "S": -1.06, "F": -0.85}, "mean_basin_volumes_Å3": {"Ag": 18.6, "Ba": 23.6, "Eu": 18.8, "S": 25.4, "F": 13.8}}, "structure": {"cell": {"a": 4.129, "c": 9.26}, "sites": [["Ag", "2c", 0.5, 0, 0], ["Ba", "1a", 0, 0, 0.347], ["Eu", "1b", 0.5, 0.5, 0.6735], ["S", "1a", 0, 0, 0.8143], ["S", "1b", 0.5, 0.5, 0.1889], ["F", "2c", 0.5, 0, 0.5241]], "relaxed_in": "r²SCAN", "starting_structure": "a calculated one from the Open Quantum Materials Database"}, "ground_state": {"method": "r²SCAN", "program": "our DFT code", "energy_above_hull_meV_per_atom": 38, "magnetic_order": "ferromagnetic", "kind_of_order_is_decided_in_this_method": false}, "notes_on_the_results": {"notes": ["The remaining notes are on the crystal's structure and ground state.", "The magnetic order is undecided, since the lowest states are too close to rank with confidence.", "r²SCAN puts europium's filled 4f states too high, which often closes a gap, and then makes its magnetic order unreliable. In that functional the crystal's electrons nearly fill whole bands, so the real one may well be a semiconductor."]}, "run_times": {"this_property": ["Our DFT code, r²SCAN single point with Bader charges (8 atoms, 576 k-points, spin-polarised): 2.8 min on 4 vCPUs (Intel Xeon)."]}}